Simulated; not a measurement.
{"formula": "K3H5P4O14", "space_group": "C2/c", "property": "band gap", "method": {"name": "HSE06, without phonons or spin–orbit coupling, but for the values that name the coupling", "program": "dft"}, "notes": ["Coordinates of k are in the reciprocal axes of the conventional cell."], "values": {"band_gap_eV": 7.35, "gap_type": "indirect", "valence_top_at": "zone-boundary point k = (0.5, 0.5, 0)", "conduction_bottom_at": "Γ", "least_direct_gap_eV": 7.39, "least_direct_gap_at": "Γ", "band_gap_with_spin_orbit_eV": 7.35}, "structure": {"cell": {"a": 17.195, "b": 8.937, "c": 10.949, "beta": 128.98}, "sites": [["K", "4e", 0, 0.4402, 0.25], ["K", "8f", 0.1519, 0.0545, 0.3851], ["H", "4a", 0, 0, 0], ["H", "8f", 0.1733, 0.3196, 0.0532], ["H", "8f", 0.2501, 0.0316, 0.734], ["P", "8f", 0.0323, 0.2392, 0.9844], ["P", "8f", 0.1782, 0.3088, 0.6902], ["O", "8f", 0.0095, 0.0786, 0.9212], ["O", "8f", 0.0688, 0.2534, 0.1478], ["O", "8f", 0.0674, 0.3363, 0.6367], ["O", "8f", 0.1012, 0.3144, 0.9544], ["O", "8f", 0.1738, 0.3152, 0.5502], ["O", "8f", 0.2185, 0.1666, 0.788], ["O", "8f", 0.2374, 0.4424, 0.808]], "relaxed_in": "r²SCAN", "starting_structure": "a measured one from the Crystallography Open Database"}, "ground_state": {"method": "r²SCAN", "program": "dft", "energy_above_hull_meV_per_atom": 0, "band_gap_eV": 6.21, "magnetic_order": "none"}, "notes_on_the_results": {"notes": ["Spin–orbit coupling doesn't change the gap in r²SCAN on this structure, and so is taken not to change HSE06's."], "on_the_method": {"known_error": "In our tests on 19 crystals other than halides to which it gave over 6 eV, HSE06 missed the measured gap, mostly an edge of absorption, by 0.65 eV on average, and was usually too narrow."}}, "run_times": {"this_property": ["HSE06 single point with band energies (52 atoms, 16 k-points, bands at 4 k-points): 41 s on 32 vCPUs (AMD EPYC).", "r²SCAN+SOC single point with band energies (52 atoms, 16 k-points, with a search for the band edges over many further k-points): 44 s on 16 vCPUs (AMD EPYC).", "Together these used 34 vCPU-minutes.", "Of these, the runs added for a study of the band edges with spin–orbit coupling (methods run: r²SCAN+SOC) used 12 vCPU-minutes.", "A calculation may also rest on runs that weren't added for it."]}}